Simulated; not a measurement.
{"series": "Loss of H from SiHₙ as a radical, in the gas", "what_changes": "the number of ligands, n", "about": "These values are gathered from the members' own records, and the series may have further members that aren't given here. A pair of members is compared in the methods that have both. The methods disagree on it if two put it in opposite orders, each by more than any stated margin, and it's otherwise too close to tell if one is within that margin. Signs are counted likewise. A percentage is null where the mean size is within the margin. Agreement between methods doesn't show that they're right.", "quantities": [{"quantity": "the reaction's enthalpy at 298 K, in kJ/mol", "methods_and_checks": ["Single points, in Gaussian bases, on PBE0-D3(BJ) structures, with shared vibrational and spin–orbit terms. CCSD(T) is in a triple-zeta basis, with MP2's correction to quadruple zeta. A member may never have been made. The check that follows covers only the members that are marked as within it. On 36 measured main-group bond enthalpies (nearly all to H, halogens or alkyls, and none of them to Ga or In), ωB97M-V is off by a mean of 10 kJ/mol (3.1%), and passes the marks that were set beforehand."], "members": [{"member": "SiH4", "note": "It's within the check.", "ωB97M-V": 386.8, "PBE0-D3(BJ)": 365.3, "r²SCAN-D4": 366.0, "ωB97M(2)": 386.2, "CCSD(T)": 383.6}, {"member": "SiH3", "note": "It's within the check.", "ωB97M-V": 280.2, "PBE0-D3(BJ)": 300.6, "r²SCAN-D4": 317.3, "ωB97M(2)": 286.4, "CCSD(T)": 288.2}, {"member": "SiH2", "note": "It's within the check.", "ωB97M-V": 324.1, "PBE0-D3(BJ)": 305.2, "r²SCAN-D4": 309.8, "ωB97M(2)": 321.6, "CCSD(T)": 318.8}, {"member": "SiH", "note": "It's within the check.", "ωB97M-V": 303.3, "PBE0-D3(BJ)": 291.5, "r²SCAN-D4": 294.3, "ωB97M(2)": 296.6, "CCSD(T)": 297.3}], "agreement": {"margin": 4.0, "all methods": {"on_each_member's_sign": {"agree": 4, "disagree": 0}, "on_each_pair's_order": {"agree": 4, "disagree": 2}}, "PBE0-D3(BJ) against ωB97M-V": {"on_each_member's_sign": {"agree": 4, "disagree": 0}, "on_each_pair's_order": {"agree": 5, "disagree": 1}, "mean_difference": -7.95, "mean_absolute_difference_as_percent_of_the_mean_size": 5.6, "mean_absolute_difference_in_changes_between_members_as_percent_of_their_mean_size": 39.0}, "r²SCAN-D4 against ωB97M-V": {"on_each_member's_sign": {"agree": 4, "disagree": 0}, "on_each_pair's_order": {"agree": 4, "disagree": 2}, "mean_difference": -1.75, "mean_absolute_difference_as_percent_of_the_mean_size": 6.3, "mean_absolute_difference_in_changes_between_members_as_percent_of_their_mean_size": 52.6}, "ωB97M(2) against ωB97M-V": {"on_each_member's_sign": {"agree": 4, "disagree": 0}, "on_each_pair's_order": {"agree": 6, "disagree": 0}, "mean_difference": -0.9, "mean_absolute_difference_as_percent_of_the_mean_size": 1.2, "mean_absolute_difference_in_changes_between_members_as_percent_of_their_mean_size": 11.9}, "CCSD(T) against ωB97M-V": {"on_each_member's_sign": {"agree": 4, "disagree": 0}, "on_each_pair's_order": {"agree": 6, "disagree": 0}, "mean_difference": -1.62, "mean_absolute_difference_as_percent_of_the_mean_size": 1.7, "mean_absolute_difference_in_changes_between_members_as_percent_of_their_mean_size": 12.9}}}, {"quantity": "the length of the bond that breaks, in Å", "methods_and_checks": ["Relaxed in PBE0-D3(BJ), in the DFT code. On 33 measured gas-phase bond lengths, PBE0-D3(BJ) is off by a mean of 0.009 Å (0.5%), and passes the marks that were set beforehand."], "members": [{"member": "SiH4", "PBE0-D3(BJ)": 1.484}, {"member": "SiH3", "PBE0-D3(BJ)": 1.485}, {"member": "SiH2", "PBE0-D3(BJ)": 1.525}, {"member": "SiH", "PBE0-D3(BJ)": 1.531}]}]}